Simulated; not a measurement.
{"formula": "KBa2ReO6", "space_group": "P2_1/c", "property": "band gap", "method": {"name": "HSE06, without phonons or spin–orbit coupling, but for the values that name the coupling", "program": "dft", "known_error": "In our tests on 25 oxides of early transition metals to which it gave 2 to 4 eV, HSE06 missed the measured gap, mostly an edge of absorption, by 0.4 eV on average, and was usually too wide."}, "notes": ["HSE06's band edges were sought on its k-mesh, at points where the ground state's bands lie at or near their edges, and where its own levels pointed to a narrower gap. So a place that symmetry doesn't fix is usually taken from those bands, and is only rough.", "The change that spin–orbit coupling makes to the gap is from HSE06 made self-consistent with it.", "Coordinates of k are in the reciprocal axes of the conventional cell."], "structure": {"cell": {"a": 6.038, "b": 6.267, "c": 10.525, "beta": 125.02}, "sites": [["K", "2a", 0, 0, 0], ["Ba", "4e", 0.2365, 0.0474, 0.7469], ["Re", "2d", 0.5, 0, 0.5], ["O", "4e", 0.2099, 0.1667, 0.4637], ["O", "4e", 0.2853, 0.747, 0.9459], ["O", "4e", 0.3767, 0.0369, 0.2919]], "relaxed_in": "r²SCAN", "starting_structure": "a calculated one from the Alexandria database"}, "values": {"band_gap_eV": 3.51, "gap_type": "indirect", "valence_top_at": "near k = (0.05, 0.46, 0.29)", "conduction_bottom_at": "Γ", "least_direct_gap_eV": 3.6, "least_direct_gap_at": "Γ", "band_gap_with_spin_orbit_eV": 3.45, "least_direct_gap_with_spin_orbit_eV": 3.54}, "ground_state": {"method": "r²SCAN", "program": "dft", "energy_above_hull_meV_per_atom": 0, "band_gap_eV": 2.54, "band_gap_with_spin_orbit_eV": 2.48, "magnetic_order": "none"}, "run_times": {"this_property": ["HSE06 single point with band energies, 2 runs (20 atoms): 6 s (12 k-points, bands at 1 k-point) and 88 s (36 k-points, bands at 8 k-points) on 16 vCPUs.", "HSE06+SOC single point with band energies (20 atoms, 12 k-points, bands at 1 k-point): 2.0 min on 32 vCPUs (Intel Xeon).", "Together these used 88 vCPU-minutes."]}}